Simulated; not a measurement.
{"material": "amorphous In₀.₈Nb₀.₂O₁.₇ on Si", "family": "amorphous insulators on silicon, germanium and other cubic channels", "design": {"channel": "Si", "host": "In", "guest": "Nb", "share": 0.2, "nitrogen": 0}, "what": "one periodic stack of amorphous In₀.₈Nb₀.₂O₁.₇ and Si(001), with two interfaces", "formula": "In37Nb9O94Si88", "method": "A stack is periodic, with two abrupt interfaces on Si(001), and has no native oxide, interlayer, hydrogen or fixed charge. The insulator has just enough extra anions to take the electrons of the faces' cut bonds. The insulator was melted and quenched between the faces by the learned potential PET-MAD, with every mass set to 25 u, under restraints that keep the channel whole, its back bonds free of anions, the anions apart and the film unpolarised. Then r²SCAN relaxed it for up to about eight steps at one k-point, with the channel's inner planes held, and lined up the two sides by the potentials at their atoms. The insulator's edges are medians over 6 cells of the glass alone, which PET-MAD quenched and r²SCAN relaxed. They are from PBE0 with 1/ε∞ of exact exchange, in one snapshot of PET-MAD's zero-point and 300 K vibrations. The channel's edges are HSE06's at r²SCAN's lattice, with the valence edge raised as spin–orbit coupling raises r²SCAN's. The code is our DFT code, but for the channel's lattice and spin–orbit shift and the glass's ε∞, which are VASP's.", "check_against_measurements": {"summary": "This method failed its check, against internal photoemission from one group on 12 channels and photoemission from seven groups on silicon. Between channels, a change in the insulator's conduction edge over the channel's valence edge was 0.68 eV off (root mean square), where 0.5 was allowed and predicting no change gives 0.70. A change of insulator was 0.69 eV off for electrons, against 0.64, and 0.87 for holes, against 0.92. Without silica, both were about twice as far off as predicting no change. Against internal photoemission, the conduction edges of insulators other than silica lay 0.5 eV too low on silicon, on average, and 0.5 eV too high on germanium. Barriers for holes were 0.7 eV too high on average, and Al₂O₃'s and HfO₂'s on silicon 0.9 to 2.3 eV too high. Nine of the alloy channels weren't compared, SiGe among them. The channel's gap, which the barrier for electrons subtracts, is unchecked, as are the density, the permittivity and the bonds.", "properties": {}}, "caveats": ["The potential feels no long-range field, and it sets where the ions near the interface end up, and so the interface's dipole. Melting eight pairs again in r²SCAN moved their mean barriers by up to 0.7 eV, and the standard errors leave that out.", "A stack has a gap if r²SCAN gives it over 0.3 eV at its one k-point. The others are averaged in, and the mean is unsound if they are the majority.", "By our own rule, a cell is partly crystallised if its cations' strongest Bragg peak is over half a perfect crystal's. Glassy ones have 0.15 to 0.4 of it, and some lie between.", "The hybrid's gaps of these glasses can miss those of real films by about 2 eV either way. Silica's is 9.9 eV against a measured 8.9 (Afanas'ev and Stesmans, 2000)."], "this_stack": {"electron_barrier_ev": -0.978, "hole_barrier_ev": 3.359, "r2scan_gap_at_one_k_point_ev": 0.399}, "mean_of_all_stacks": {"electron_barrier_ev": null, "hole_barrier_ev": null, "percent_with_a_gap": 20.0}, "partly_crystallised": false, "strongest_bragg_peak_of_the_cations": 0.282, "mean_atom_of_the_channel_faces": {"bonds_to_insulator_anions": 2.188, "bonds_to_insulator_cations": 0.0, "bonds_along_the_face": 0.0, "share_with_under_four_bonds": 0.0}, "largest_force_left_ev_angstrom": 0.392, "quench_ps": 14.7, "structure_from_learned_potential": {"lattice_angstrom": [[10.88, 0.0, 0.0], [0.0, 10.88, 0.0], [0.0, 0.0, 32.208]], "sites_fractional": [["Si", 0.9671, 0.9853, 0.4257], ["Si", 0.2565, 0.2875, 0.4463], ["Si", 0.9755, 0.4808, 0.4324], ["Si", 0.269, 0.7755, 0.4203], ["Si", 0.479, 0.9786, 0.4216], ["Si", 0.7777, 0.2656, 0.4184], ["Si", 0.4744, 0.4816, 0.4326], ["Si", 0.758, 0.7786, 0.4263], ["Si", 0.1306, 0.3717, 0.3883], ["Si", 0.3804, 0.1174, 0.3769], ["Si", 0.1195, 0.8819, 0.3825], ["Si", 0.3766, 0.622, 0.3834], ["Si", 0.6202, 0.3798, 0.3857], ["Si", 0.8787, 0.1232, 0.377], ["Si", 0.6235, 0.876, 0.3792], ["Si", 0.8724, 0.6267, 0.3866], ["Si", 0.0087, 0.253, 0.3394], ["Si", 0.245, 0.0007, 0.338], ["Si", 0.9983, 0.748, 0.3406], ["Si", 0.2486, 0.4978, 0.3411], ["Si", 0.5026, 0.254, 0.3394], ["Si", 0.7476, 0.0007, 0.3369], ["Si", 0.4994, 0.7458, 0.3386], ["Si", 0.7487, 0.5023, 0.3412], ["Si", 0.125, 0.125, 0.2956], ["Si", 0.375, 0.375, 0.2956], ["Si", 0.125, 0.625, 0.2956], ["Si", 0.375, 0.875, 0.2956], ["Si", 0.625, 0.125, 0.2956], ["Si", 0.875, 0.375, 0.2956], ["Si", 0.625, 0.625, 0.2956], ["Si", 0.875, 0.875, 0.2956], ["Si", 0.0, 0.0, 0.2533], ["Si", 0.25, 0.25, 0.2533], ["Si", 0.0, 0.5, 0.2533], ["Si", 0.25, 0.75, 0.2533], ["Si", 0.5, 0.0, 0.2533], ["Si", 0.75, 0.25, 0.2533], ["Si", 0.5, 0.5, 0.2533], ["Si", 0.75, 0.75, 0.2533], ["Si", 0.125, 0.375, 0.2111], ["Si", 0.375, 0.125, 0.2111], ["Si", 0.125, 0.875, 0.2111], ["Si", 0.375, 0.625, 0.2111], ["Si", 0.625, 0.375, 0.2111], ["Si", 0.875, 0.125, 0.2111], ["Si", 0.625, 0.875, 0.2111], ["Si", 0.875, 0.625, 0.2111], ["Si", 0.0, 0.25, 0.1689], ["Si", 0.25, 0.0, 0.1689], ["Si", 0.0, 0.75, 0.1689], ["Si", 0.25, 0.5, 0.1689], ["Si", 0.5, 0.25, 0.1689], ["Si", 0.75, 0.0, 0.1689], ["Si", 0.5, 0.75, 0.1689], ["Si", 0.75, 0.5, 0.1689], ["Si", 0.125, 0.125, 0.1267], ["Si", 0.375, 0.375, 0.1267], ["Si", 0.125, 0.625, 0.1267], ["Si", 0.375, 0.875, 0.1267], ["Si", 0.625, 0.125, 0.1267], ["Si", 0.875, 0.375, 0.1267], ["Si", 0.625, 0.625, 0.1267], ["Si", 0.875, 0.875, 0.1267], ["Si", 0.0012, 0.9989, 0.0859], ["Si", 0.2464, 0.254, 0.084], ["Si", 0.9981, 0.498, 0.0833], ["Si", 0.2519, 0.7483, 0.0828], ["Si", 0.5033, 0.9977, 0.0844], ["Si", 0.7502, 0.2495, 0.0814], ["Si", 0.5005, 0.5009, 0.083], ["Si", 0.7457, 0.7523, 0.0845], ["Si", 0.1156, 0.3704, 0.0389], ["Si", 0.3728, 0.1219, 0.0465], ["Si", 0.1215, 0.8749, 0.0426], ["Si", 0.3797, 0.6277, 0.039], ["Si", 0.6238, 0.3769, 0.0384], ["Si", 0.8834, 0.1201, 0.0414], ["Si", 0.6163, 0.8687, 0.0404], ["Si", 0.871, 0.6251, 0.0432], ["Si", 0.0257, 0.2139, 0.9944], ["Si", 0.2411, 0.0136, 0.004], ["Si", 0.9748, 0.7662, 0.0016], ["Si", 0.2626, 0.4792, 0.0006], ["Si", 0.4926, 0.308, 0.9836], ["Si", 0.769, 0.9776, 0.0028], ["Si", 0.5177, 0.725, 0.9838], ["Si", 0.7355, 0.5247, 0.997], ["O", 0.5698, 0.8445, 0.952], ["O", 0.6306, 0.2898, 0.8049], ["In", 0.4807, 0.3252, 0.6712], ["In", 0.3934, 0.5015, 0.914], ["O", 0.9628, 0.2421, 0.5309], ["In", 0.3356, 0.0543, 0.8222], ["In", 0.604, 0.6532, 0.5144], ["O", 0.7673, 0.6163, 0.6292], ["O", 0.2747, 0.8877, 0.7897], ["O", 0.2523, 0.1003, 0.5472], ["O", 0.7546, 0.1818, 0.4605], ["In", 0.4666, 0.5547, 0.7398], ["O", 0.4304, 0.3649, 0.7369], ["In", 0.3922, 0.0347, 0.5069], ["O", 0.8269, 0.62, 0.7132], ["Nb", 0.3431, 0.4758, 0.5828], ["In", 0.4842, 0.8547, 0.7708], ["In", 0.1197, 0.1418, 0.5039], ["O", 0.7935, 0.4772, 0.9537], ["O", 0.0511, 0.1446, 0.6231], ["O", 0.1771, 0.3138, 0.7983], ["O", 0.3003, 0.6366, 0.7194], ["O", 0.3944, 0.0463, 0.8877], ["O", 0.3343, 0.1306, 0.7587], ["O", 0.3516, 0.853, 0.5345], ["O", 0.2218, 0.9071, 0.695], ["O", 0.7068, 0.2281, 0.8991], ["O", 0.2012, 0.7154, 0.4596], ["Nb", 0.9041, 0.6697, 0.5693], ["O", 0.3482, 0.0342, 0.6277], ["In", 0.0013, 0.9138, 0.8528], ["In", 0.1591, 0.6831, 0.9182], ["In", 0.0704, 0.4255, 0.531], ["O", 0.5297, 0.0338, 0.4652], ["O", 0.7825, 0.6217, 0.5359], ["O", 0.6095, 0.7918, 0.5678], ["O", 0.0044, 0.9824, 0.9136], ["O", 0.422, 0.7631, 0.6334], ["In", 0.1932, 0.0297, 0.9128], ["In", 0.751, 0.4647, 0.6744], ["O", 0.1736, 0.36, 0.5896], ["O", 0.1538, 0.0653, 0.8464], ["O", 0.8547, 0.8264, 0.6], ["O", 0.6765, 0.7923, 0.7863], ["O", 0.8935, 0.0889, 0.8447], ["O", 0.3539, 0.3588, 0.9929], ["O", 0.6549, 0.9505, 0.6334], ["In", 0.0329, 0.1887, 0.814], ["O", 0.6845, 0.9758, 0.8786], ["O", 0.5539, 0.5272, 0.6792], ["O", 0.1844, 0.5703, 0.7977], ["O", 0.3716, 0.8785, 0.437], ["O", 0.5028, 0.7821, 0.8567], ["In", 0.9148, 0.5914, 0.8543], ["O", 0.8734, 0.3694, 0.4363], ["O", 0.9015, 0.3092, 0.7895], ["O", 0.2727, 0.5948, 0.8721], ["O", 0.8714, 0.5996, 0.7909], ["In", 0.8869, 0.7398, 0.6646], ["In", 0.2408, 0.2921, 0.7342], ["O", 0.7494, 0.702, 0.8683], ["O", 0.7812, 0.9949, 0.5284], ["O", 0.5041, 0.9052, 0.7111], ["O", 0.6503, 0.3195, 0.6387], ["O", 0.179, 0.3243, 0.4892], ["O", 0.0253, 0.7052, 0.9599], ["O", 0.2741, 0.1396, 0.4587], ["In", 0.2437, 0.1829, 0.6079], ["O", 0.5087, 0.5386, 0.4774], ["O", 0.0261, 0.7576, 0.7453], ["O", 0.4961, 0.1657, 0.9702], ["O", 0.7875, 0.1221, 0.5927], ["O", 0.309, 0.3623, 0.8743], ["In", 0.4289, 0.9054, 0.591], ["In", 0.8662, 0.126, 0.9112], ["Nb", 0.7151, 0.9307, 0.58], ["O", 0.866, 0.8791, 0.437], ["O", 0.6797, 0.747, 0.4665], ["In", 0.2112, 0.7307, 0.5205], ["O", 0.1435, 0.1168, 0.9828], ["Nb", 0.8961, 0.1959, 0.631], ["O", 0.5389, 0.1486, 0.6972], ["O", 0.8955, 0.8771, 0.7995], ["O", 0.6924, 0.2679, 0.5353], ["O", 0.6262, 0.5421, 0.785], ["In", 0.0875, 0.4634, 0.641], ["O", 0.2412, 0.839, 0.8863], ["O", 0.7208, 0.0826, 0.7567], ["O", 0.8149, 0.8604, 0.7092], ["O", 0.9119, 0.3643, 0.6484], ["O", 0.528, 0.3931, 0.9425], ["O", 0.4166, 0.3139, 0.597], ["O", 0.8594, 0.8593, 0.9866], ["In", 0.6749, 0.9949, 0.6966], ["O", 0.383, 0.3652, 0.4444], ["O", 0.9897, 0.053, 0.4707], ["In", 0.5334, 0.1856, 0.7613], ["Nb", 0.1939, 0.4386, 0.8412], ["O", 0.9648, 0.2418, 0.9501], ["In", 0.6897, 0.4133, 0.9054], ["O", 0.84, 0.1184, 0.6792], ["In", 0.2691, 0.728, 0.8257], ["O", 0.4167, 0.6827, 0.9459], ["O", 0.9868, 0.5227, 0.5838], ["In", 0.4187, 0.8552, 0.911], ["O", 0.2288, 0.5237, 0.9529], ["In", 0.5725, 0.103, 0.915], ["In", 0.7304, 0.9916, 0.8154], ["O", 0.0466, 0.4488, 0.8679], ["In", 0.5744, 0.6504, 0.6245], ["O", 0.0348, 0.7444, 0.5435], ["In", 0.2611, 0.7343, 0.6663], ["O", 0.0408, 0.1058, 0.7536], ["O", 0.0415, 0.7262, 0.8644], ["O", 0.2877, 0.5403, 0.6317], ["O", 0.5519, 0.534, 0.8732], ["O", 0.2413, 0.5481, 0.5417], ["In", 0.5922, 0.22, 0.5869], ["O", 0.7505, 0.362, 0.7304], ["O", 0.5439, 0.0438, 0.563], ["Nb", 0.8091, 0.1637, 0.5147], ["O", 0.522, 0.0225, 0.803], ["O", 0.4954, 0.5586, 0.5721], ["Nb", 0.7435, 0.4057, 0.7916], ["Nb", 0.839, 0.7424, 0.7598], ["In", 0.7436, 0.8372, 0.9199], ["In", 0.3675, 0.0397, 0.6917], ["O", 0.2995, 0.2345, 0.6739], ["O", 0.7402, 0.0323, 0.9558], ["O", 0.4416, 0.6766, 0.7917], ["In", 0.1176, 0.5898, 0.7361], ["O", 0.7827, 0.4519, 0.8494], ["O", 0.1144, 0.4192, 0.7074], ["O", 0.0074, 0.5199, 0.4797], ["O", 0.07, 0.6574, 0.6628], ["Nb", 0.6015, 0.6581, 0.8362], ["In", 0.8676, 0.1971, 0.7372], ["O", 0.2944, 0.9471, 0.9619], ["O", 0.6328, 0.6292, 0.9828], ["In", 0.1168, 0.9286, 0.7475]]}, "structure_after_r2scan": {"lattice_angstrom": [[10.88, 0.0, 0.0], [0.0, 10.88, 0.0], [0.0, 0.0, 32.208]], "sites_fractional": [["Si", 0.9713, 0.9804, 0.4231], ["Si", 0.2554, 0.2974, 0.4399], ["Si", 0.9783, 0.4818, 0.4296], ["Si", 0.2723, 0.7729, 0.4206], ["Si", 0.4811, 0.9775, 0.4209], ["Si", 0.7821, 0.2641, 0.4177], ["Si", 0.4819, 0.4838, 0.4293], ["Si", 0.7595, 0.7767, 0.4246], ["Si", 0.1291, 0.3784, 0.3844], ["Si", 0.3836, 0.1131, 0.3763], ["Si", 0.1228, 0.8774, 0.3822], ["Si", 0.38, 0.6236, 0.3828], ["Si", 0.6249, 0.3774, 0.385], ["Si", 0.881, 0.1219, 0.3765], ["Si", 0.625, 0.8768, 0.3781], ["Si", 0.8729, 0.6267, 0.3849], ["Si", 0.008, 0.2528, 0.3385], ["Si", 0.2441, 0.9995, 0.3378], ["Si", 0.9992, 0.7483, 0.3398], ["Si", 0.2517, 0.5017, 0.3397], ["Si", 0.5028, 0.2547, 0.3394], ["Si", 0.7491, 0.0017, 0.3365], ["Si", 0.5001, 0.7473, 0.338], ["Si", 0.7498, 0.5012, 0.3403], ["Si", 0.125, 0.125, 0.2956], ["Si", 0.375, 0.375, 0.2956], ["Si", 0.125, 0.625, 0.2956], ["Si", 0.375, 0.875, 0.2956], ["Si", 0.625, 0.125, 0.2956], ["Si", 0.875, 0.375, 0.2956], ["Si", 0.625, 0.625, 0.2956], ["Si", 0.875, 0.875, 0.2956], ["Si", 0.0, 0.0, 0.2533], ["Si", 0.25, 0.25, 0.2533], ["Si", 0.0, 0.5, 0.2533], ["Si", 0.25, 0.75, 0.2533], ["Si", 0.5, 0.0, 0.2533], ["Si", 0.75, 0.25, 0.2533], ["Si", 0.5, 0.5, 0.2533], ["Si", 0.75, 0.75, 0.2533], ["Si", 0.125, 0.375, 0.2111], ["Si", 0.375, 0.125, 0.2111], ["Si", 0.125, 0.875, 0.2111], ["Si", 0.375, 0.625, 0.2111], ["Si", 0.625, 0.375, 0.2111], ["Si", 0.875, 0.125, 0.2111], ["Si", 0.625, 0.875, 0.2111], ["Si", 0.875, 0.625, 0.2111], ["Si", 0.0, 0.25, 0.1689], ["Si", 0.25, 0.0, 0.1689], ["Si", 0.0, 0.75, 0.1689], ["Si", 0.25, 0.5, 0.1689], ["Si", 0.5, 0.25, 0.1689], ["Si", 0.75, 0.0, 0.1689], ["Si", 0.5, 0.75, 0.1689], ["Si", 0.75, 0.5, 0.1689], ["Si", 0.125, 0.125, 0.1267], ["Si", 0.375, 0.375, 0.1267], ["Si", 0.125, 0.625, 0.1267], ["Si", 0.375, 0.875, 0.1267], ["Si", 0.625, 0.125, 0.1267], ["Si", 0.875, 0.375, 0.1267], ["Si", 0.625, 0.625, 0.1267], ["Si", 0.875, 0.875, 0.1267], ["Si", 0.0, 0.0001, 0.086], ["Si", 0.2472, 0.2552, 0.0838], ["Si", 0.997, 0.4992, 0.0836], ["Si", 0.2539, 0.7465, 0.083], ["Si", 0.5083, 0.9947, 0.0837], ["Si", 0.7501, 0.2499, 0.0821], ["Si", 0.4996, 0.5022, 0.0825], ["Si", 0.7456, 0.7516, 0.0837], ["Si", 0.1132, 0.3703, 0.0399], ["Si", 0.3652, 0.1095, 0.0475], ["Si", 0.1226, 0.874, 0.0446], ["Si", 0.3779, 0.6269, 0.0373], ["Si", 0.6268, 0.3783, 0.039], ["Si", 0.8797, 0.1213, 0.0419], ["Si", 0.6161, 0.8659, 0.0378], ["Si", 0.8711, 0.624, 0.042], ["Si", 0.0224, 0.2163, 0.9966], ["Si", 0.232, 0.011, 0.0023], ["Si", 0.9795, 0.7683, 0.0032], ["Si", 0.2623, 0.474, 0.0019], ["Si", 0.494, 0.3048, 0.9862], ["Si", 0.7717, 0.9761, 0.0029], ["Si", 0.515, 0.7211, 0.9832], ["Si", 0.7349, 0.5235, 0.9957], ["O", 0.5735, 0.836, 0.949], ["O", 0.6362, 0.2562, 0.8053], ["In", 0.4869, 0.315, 0.6682], ["In", 0.3897, 0.4908, 0.9141], ["O", 0.9731, 0.2381, 0.5253], ["In", 0.3404, 0.048, 0.82], ["In", 0.6134, 0.6467, 0.5135], ["O", 0.7817, 0.6102, 0.6262], ["O", 0.2806, 0.8758, 0.7889], ["O", 0.2618, 0.1087, 0.5407], ["O", 0.763, 0.1811, 0.46], ["In", 0.4635, 0.5423, 0.7346], ["O", 0.4333, 0.3519, 0.7338], ["In", 0.4097, 0.0282, 0.5103], ["O", 0.8339, 0.6022, 0.7112], ["Nb", 0.3538, 0.4706, 0.5799], ["In", 0.4797, 0.8398, 0.7672], ["In", 0.1315, 0.1419, 0.4965], ["O", 0.7916, 0.4787, 0.9516], ["O", 0.0561, 0.143, 0.6198], ["O", 0.1759, 0.3057, 0.7949], ["O", 0.2963, 0.6253, 0.7152], ["O", 0.3962, 0.0389, 0.8876], ["O", 0.3358, 0.1203, 0.7545], ["O", 0.3584, 0.8524, 0.5364], ["O", 0.2236, 0.8998, 0.6925], ["O", 0.7048, 0.2192, 0.9007], ["O", 0.208, 0.7164, 0.4611], ["Nb", 0.9095, 0.6554, 0.5712], ["O", 0.349, 0.0255, 0.6241], ["In", 0.9463, 0.8791, 0.8665], ["In", 0.1623, 0.6745, 0.919], ["In", 0.0803, 0.4254, 0.5275], ["O", 0.5309, 0.0374, 0.4636], ["O", 0.7938, 0.6174, 0.5343], ["O", 0.6195, 0.7916, 0.5636], ["O", 0.0149, 0.995, 0.9141], ["O", 0.4333, 0.7519, 0.6319], ["In", 0.2005, 0.018, 0.9076], ["In", 0.76, 0.454, 0.6755], ["O", 0.1859, 0.3562, 0.5859], ["O", 0.169, 0.0744, 0.8453], ["O", 0.8602, 0.8246, 0.5972], ["O", 0.663, 0.7552, 0.7779], ["O", 0.886, 0.0778, 0.8473], ["O", 0.3549, 0.3533, 0.9958], ["O", 0.6539, 0.9517, 0.6288], ["In", 0.0337, 0.1701, 0.8147], ["O", 0.6447, 0.9671, 0.8769], ["O", 0.562, 0.514, 0.6768], ["O", 0.1868, 0.5636, 0.7979], ["O", 0.3755, 0.877, 0.4357], ["O", 0.48, 0.759, 0.8507], ["In", 0.9127, 0.5723, 0.8519], ["O", 0.8785, 0.3691, 0.4336], ["O", 0.9029, 0.289, 0.7891], ["O", 0.2671, 0.5806, 0.872], ["O", 0.8768, 0.5873, 0.7883], ["In", 0.9007, 0.7273, 0.6673], ["In", 0.2415, 0.2829, 0.7315], ["O", 0.734, 0.6763, 0.8582], ["O", 0.789, 0.9924, 0.5256], ["O", 0.5033, 0.896, 0.7079], ["O", 0.663, 0.3082, 0.6377], ["O", 0.1859, 0.3268, 0.4845], ["O", 0.0366, 0.7104, 0.962], ["O", 0.2695, 0.1481, 0.4459], ["In", 0.2505, 0.178, 0.6044], ["O", 0.5197, 0.5336, 0.4746], ["O", 0.0238, 0.7502, 0.7408], ["O", 0.4946, 0.1586, 0.9765], ["O", 0.7992, 0.1199, 0.5886], ["O", 0.3072, 0.3511, 0.8732], ["In", 0.4498, 0.8988, 0.5926], ["In", 0.8717, 0.13, 0.9147], ["Nb", 0.73, 0.9243, 0.5773], ["O", 0.8689, 0.8758, 0.4341], ["O", 0.6818, 0.7443, 0.4648], ["In", 0.2177, 0.7314, 0.5224], ["O", 0.138, 0.1199, 0.9853], ["Nb", 0.9013, 0.1886, 0.6306], ["O", 0.5424, 0.1373, 0.6929], ["O", 0.873, 0.8593, 0.8022], ["O", 0.7031, 0.2721, 0.5342], ["O", 0.6221, 0.5103, 0.7849], ["In", 0.095, 0.4557, 0.6382], ["O", 0.2434, 0.8274, 0.8858], ["O", 0.7207, 0.0681, 0.7543], ["O", 0.8082, 0.8437, 0.7081], ["O", 0.9185, 0.3552, 0.6476], ["O", 0.5239, 0.379, 0.9424], ["O", 0.4275, 0.3076, 0.5941], ["O", 0.8697, 0.8655, 0.9892], ["In", 0.6752, 0.981, 0.6939], ["O", 0.3846, 0.3701, 0.4377], ["O", 0.0004, 0.0433, 0.468], ["In", 0.5333, 0.1747, 0.7568], ["Nb", 0.1935, 0.4248, 0.8392], ["O", 0.9609, 0.2518, 0.9529], ["In", 0.6857, 0.4049, 0.9055], ["O", 0.848, 0.1018, 0.677], ["In", 0.2778, 0.718, 0.8269], ["O", 0.4161, 0.6772, 0.9438], ["O", 0.9886, 0.5025, 0.5802], ["In", 0.4272, 0.8461, 0.9067], ["O", 0.2285, 0.5128, 0.9536], ["In", 0.5688, 0.0975, 0.9197], ["In", 0.7184, 0.0112, 0.8185], ["O", 0.0431, 0.4267, 0.8638], ["In", 0.5857, 0.6393, 0.6236], ["O", 0.0413, 0.7309, 0.5459], ["In", 0.2636, 0.7284, 0.6629], ["O", 0.0399, 0.088, 0.754], ["O", 0.0351, 0.7062, 0.8672], ["O", 0.3041, 0.5327, 0.6289], ["O", 0.5444, 0.5117, 0.8713], ["O", 0.2507, 0.5452, 0.5394], ["In", 0.6027, 0.2162, 0.585], ["O", 0.7518, 0.3425, 0.7305], ["O", 0.5492, 0.0439, 0.5599], ["Nb", 0.817, 0.1636, 0.5146], ["O", 0.521, 0.0099, 0.7981], ["O", 0.5074, 0.5535, 0.5687], ["Nb", 0.743, 0.3796, 0.7922], ["Nb", 0.8302, 0.7346, 0.7612], ["In", 0.7405, 0.8379, 0.9161], ["In", 0.3668, 0.0321, 0.6887], ["O", 0.3027, 0.2287, 0.6699], ["O", 0.7399, 0.0302, 0.9555], ["O", 0.4394, 0.6572, 0.786], ["In", 0.1169, 0.5801, 0.7373], ["O", 0.7839, 0.4289, 0.8485], ["O", 0.1207, 0.415, 0.7039], ["O", 0.0139, 0.5209, 0.4761], ["O", 0.0748, 0.6533, 0.6512], ["Nb", 0.5889, 0.6326, 0.8319], ["In", 0.8713, 0.1772, 0.7363], ["O", 0.2894, 0.9474, 0.961], ["O", 0.628, 0.6219, 0.9821], ["In", 0.1235, 0.9147, 0.7466]]}, "definitions": "The barrier for holes is the channel's valence edge less the insulator's, and that for electrons is the insulator's conduction edge less the channel's. By our own rule, the glass's valence edge passes over one filled level for every 20 anions, which in oxides usually puts it 0.2 to 0.7 eV under the highest, and with nitrogen can put it further. Its conduction edge passes over up to as many empty levels that are spread over fewer than ten atoms.", "notes_on_the_results": {"why_null": "Most of this design's stacks have no gap, so charge can cross their interfaces and pin the line-up. The mean barriers are left null, as are those of each stack with no gap."}, "run_times": ["r²SCAN and HSE06 on the channel's crystal in our DFT code (8 atoms): 26 s on 16 vCPUs (Intel Xeon).", "melt, quench and vibrations of the glass with PET-MAD, 6 runs (108 atoms): 2,076 to 2,560 s each on 4 vCPUs (AMD EPYC).", "r²SCAN relaxation of the glass in our DFT code, 6 runs (108 atoms): 312 to 765 s each on 16 vCPUs (AMD EPYC, Intel Xeon).", "levels of the glass in our DFT code, once with HSE06 and twice with dielectric-dependent PBE0, 6 runs (108 atoms): 258 to 495 s each on 16 vCPUs (AMD EPYC).", "melt and quench of the insulator on the channel with PET-MAD, 10 runs (228 atoms): 718 to 1,462 s each on 16 vCPUs (AMD EPYC, Intel Xeon).", "r²SCAN relaxation of the stack in our DFT code, 10 runs (228 atoms): 144 to 581 s each on 16 vCPUs (AMD EPYC, Intel Xeon)."]}